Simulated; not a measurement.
{"formula": "C13H28N2O13", "space_group": "P1", "property": "band gap", "method": {"name": "HSE06, without phonons or spin–orbit coupling, but for the values that name the coupling", "program": "dft", "known_error": "In our tests on crystals of molecules or rare-gas atoms, HSE06's gap was 2 to 4.6 eV narrower than our G₀W₀'s and 3.8 narrower than one measured band gap, though 0.3 above one edge of absorption."}, "notes": ["Coordinates of k are in the reciprocal axes of the conventional cell."], "values": {"band_gap_eV": 6.97, "gap_type": "indirect", "valence_top_at": "zone-boundary point k = (0.5, 0, 0)", "conduction_bottom_at": "zone-boundary point k = (0, 0.5, 0.5)", "least_direct_gap_eV": 7.14, "least_direct_gap_at": "zone-boundary point k = (0, 0.5, 0.5)", "band_gap_with_spin_orbit_eV": 6.97}, "structure": {"cell": {"a": 4.646, "b": 7.429, "c": 12.923, "alpha": 87.67, "beta": 86.57, "gamma": 77.29}, "sites": [["C", "1a", 0, 0, 0], ["C", "1a", 0.0086, 0.8509, 0.3968], ["C", "1a", 0.0381, 0.6022, 0.5373], ["C", "1a", 0.1437, 0.7053, 0.2337], ["C", "1a", 0.1647, 0.8408, 0.0645], ["C", "1a", 0.182, 0.5116, 0.1917], ["C", "1a", 0.1971, 0.6559, 0.0134], ["C", "1a", 0.3518, 0.5046, 0.0866], ["C", "1a", 0.5409, 0.2239, 0.7267], ["C", "1a", 0.7207, 0.0969, 0.5582], ["C", "1a", 0.8332, 0.1774, 0.4568], ["C", "1a", 0.8533, 0.0481, 0.3672], ["C", "1a", 0.8791, 0.7914, 0.5004], ["H", "1a", -0.0261, 0.068, 0.2189], ["H", "1a", 0.0578, 0.1965, 0.4683], ["H", "1a", 0.0386, 0.5049, 0.4763], ["H", "1a", 0.0703, 0.6879, 0.771], ["H", "1a", 0.1292, 0.0149, 0.9275], ["H", "1a", 0.2202, 0.2838, 0.2752], ["H", "1a", 0.2113, 0.2814, 0.0472], ["H", "1a", 0.2461, 0.8438, 0.4021], ["H", "1a", 0.3391, 0.9214, 0.724], ["H", "1a", 0.3349, 0.6553, 0.9412], ["H", "1a", 0.3619, 0.7341, 0.2473], ["H", "1a", 0.3716, 0.7365, 0.6639], ["H", "1a", 0.3854, 0.8625, 0.0797], ["H", "1a", 0.4666, 0.5054, 0.5244], ["H", "1a", 0.4758, 0.3237, 0.8727], ["H", "1a", 0.4891, 0.0878, 0.5529], ["H", "1a", 0.5722, 0.5278, 0.0976], ["H", "1a", 0.5702, 0.3606, 0.3659], ["H", "1a", 0.6283, 0.0449, 0.346], ["H", "1a", 0.6465, 0.7878, 0.4918], ["H", "1a", 0.7284, 0.6938, 0.7689], ["H", "1a", 0.7386, 0.2256, 0.054], ["H", "1a", 0.7887, 0.3673, 0.8043], ["H", "1a", 0.7888, 0.9717, 0.9804], ["H", "1a", 0.9045, 0.6215, 0.9179], ["H", "1a", 0.9467, 0.2221, 0.6577], ["H", "1a", 0.9199, 0.5611, 0.6069], ["H", "1a", 0.9611, 0.4859, 0.1835], ["O", "1a", -0.0036, 0.8381, 0.161], ["O", "1a", 0.0027, 0.125, 0.2834], ["O", "1a", 0.3086, 0.1654, 0.7263], ["O", "1a", 0.3316, 0.6062, 0.5607], ["O", "1a", 0.3367, 0.3784, 0.2622], ["O", "1a", 0.3784, 0.7867, 0.7328], ["O", "1a", 0.3952, 0.3295, 0.0404], ["O", "1a", 0.6482, 0.3516, 0.4354], ["O", "1a", 0.8991, 0.9182, 0.5779], ["O", "1a", 0.9172, 0.6203, 0.7932], ["O", "1a", 0.9179, 0.6225, 0.9943], ["O", "1a", 0.9497, 0.1643, 0.0578], ["O", "1a", 0.967, 0.7197, 0.3245], ["N", "1a", 0.614, 0.3057, 0.8088], ["N", "1a", 0.7385, 0.2105, 0.6425]], "relaxed_in": "r²SCAN+rVV10", "starting_structure": "a measured one from the Crystallography Open Database"}, "ground_state": {"method": "r²SCAN+rVV10", "program": "dft", "energy_above_hull_meV_per_atom": 182, "band_gap_eV": 5.7, "magnetic_order": "none"}, "notes_on_the_results": {"notes": ["Spin–orbit coupling doesn't change the gap in r²SCAN on this structure, and so is taken not to change HSE06's."]}, "run_times": {"this_property": ["HSE06 single point with band energies (56 atoms, 16 k-points, bands at 5 k-points): 50 s on 16 vCPUs (AMD EPYC).", "r²SCAN single point, 2 runs (56 atoms): 10 s (24 k-points) and 26 s (96 k-points) on 16 vCPUs (AMD EPYC).", "r²SCAN single point with band energies, 3 runs (56 atoms, 24 k-points): from 11 s (bands at 15 k-points) to 40 s (bands at 108 k-points) on 16 vCPUs (AMD EPYC), summing to 75 s.", "r²SCAN+SOC single point with band energies (56 atoms, 24 k-points, with a search for the band edges over many further k-points): 1.8 min on 16 vCPUs (AMD EPYC).", "Together these used 71 vCPU-minutes.", "Of these, the runs added for a study of the band edges with spin–orbit coupling (methods run: r²SCAN, r²SCAN+SOC) used 58 vCPU-minutes.", "A calculation may also rest on runs that weren't added for it."]}}